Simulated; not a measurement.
{"film": "amorphous InGaZnO₄", "defect": "one added H", "method": "Plane-wave PAW DFT in VASP 6.6.1, with the potentials In_d, Ga_d_GW, Zn, O and H, at 450 eV, in a periodic amorphous cell of about 72 metal atoms, made self-consistent at the one k-point (¼, ¼, ¼). Each run begins with a rough one in PBEsol, which in a charged cell gives a BRMIX warning, as it starts from neutral atoms. Every run is a single point at a structure that r²SCAN relaxed in our DFT code, in a cell that a learned potential had quenched. A defect's structure is a minimum from a search about one site. It needn't be the lowest there, nor its charge the stable one. The cell has one defect for about 100 O, and a uniform background cancels any charge. Its O are matched to the perfect film's by the least movement, which also names any vacant site, and a distance from the defect is from the nearest of that site and its H. r²SCAN and LAK are meta-GGAs, and HSE06 is a screened hybrid. A shift is a core electron's binding energy, as XPS sees it, less its element's mean in the perfect cell. An initial-state shift has no hole, and is that of the depth of r²SCAN's 1s level, for the metals too. A shift with the hole comes from the cost in total energy of taking an electron from one atom's O 1s, In 3d, Ga 2p or Zn 2p shell and out of the cell, while the valence electrons relax, without spin, and the atoms and the other core electrons are held. That cost less the 1s level's depth is set against its mean over eight O, or two atoms of that metal, drawn at random from the perfect cell, and the difference is added to the initial-state shift. A defect's cell is aligned with the perfect one on the levels of the half of the atoms that lie furthest from the defect. The atoms described are any hydroxyl's O, the nearest metal to any H on metal and, where electrons are trapped, the nearby metal or pair of metals whose spheres gain most s electrons in r²SCAN. Beside an H, those must also match the metals that hold the electrons in our DFT code. If that leaves no O or no metal, the most changed one is added, which is that within 4 Å whose 1s level the defect moves most, up or down. In, Ga and Zn count as bonded to O within 2.65, 2.35 and 2.5 Å, and to H within 2.45, 2.2 and 2.25, and H to O within 1.3.", "film's_making": "The film is modelled by 8 cubic, periodic and stoichiometric cells of 168 atoms, with no surface and no hydrogen of their own. A learned potential cooled each from a melt, at 10 K/ps from 1,900 to 700 K, at no pressure. r²SCAN relaxed the cells to zero pressure, though a cube keeps a shear stress of about 1 GPa, and aged them: it put a vacancy (neutral, and +2) or a proton at each O, or a hydride beside each metal atom, relaxed, undid that and relaxed again, and kept any form that was over 0.04 eV lower with no O–O or metal–metal bond. A wider search can still find lower ones. A sputtered or ALD film isn't made so, and its structure may differ.", "known_errors": "An initial-state shift can have the wrong sign beside a defect: in our first 450 or so defects, r²SCAN's hole added 0.4 to 1.0 eV at a hydroxyl, and took 0.3 to 1.0 eV from a metal with trapped electrons, 0.2 ± 0.1 from a hydride's metal and 0.1 ± 0.2 from an O beside a vacancy. Beside a charged defect that was alone, with no free carriers, the shifts would be roughly 0.2 eV higher for each positive charge and lower for each negative one, which can be 100% of them, and that isn't added. The few drawn atoms leave the zero of the shifts with a hole unsure by about 0.04 eV, or 8% of a shift of 0.5 eV. In five defects' cells, a cutoff of 600 eV or four k-points moved r²SCAN's shifts by at most 0.01 eV, or 2% of their mean size. Between gases, such shifts were within about 5% of those of PySCF with all electrons, though each metal had only two or three gases. No larger cell was tried, and no second code has repeated a film.", "lab_check": "Against hydroxyls' measured O 1s shifts in eight crystalline hydroxides and oxyhydroxides, r²SCAN's were 14% (0.16 eV) off on average, mostly too small, which passes our bar of 25%. LAK's and HSE06's were 12% off. In amorphous InGaZnO₄, ZnGa₂O₄ and ZnAl₂O₄, seven separations of O 1s from a metal's line, less the same in that metal's own oxide, were 92% (0.23 eV) off in r²SCAN, which misses that bar, though the sources themselves scatter by 0.1 to 0.3 eV. The shifts of metal–metal bonds in GaSe and InSe had the right sign and were 33% too small, but are too few for a test. No shift at a vacancy or a hydride was checked.", "series": "XPS shifts: added H atoms in amorphous InGaZnO₄", "cell": {"name": "cell 7, site 145", "atoms_with_no_defect": "In24 Ga24 Zn24 O96", "side_Å": 12.85, "film's_density_g/cm³": 5.84}, "charge": "−1", "hydrogen_is": "H on metal", "atoms_within_4_Å_of_the_defect_or_described_below,_by_their_numbers_in_this_cell,_xyz_in_Å": "H 168: 0.00 0.00 0.00; Zn 58: 1.33 -0.56 -0.76; Zn 52: -0.09 0.53 1.59; O 101: -1.96 -0.30 1.58; O 133: -0.02 2.52 0.59; O 162: -1.02 0.27 -2.47; O 157: 2.67 -0.56 0.66; O 108: 0.71 -1.98 -1.97; O 109: 1.79 0.87 -2.14; O 98: 0.60 -0.82 2.86; O 145: 0.88 -2.78 0.91; In 12: 1.39 2.65 -1.13; In 11: -1.79 -1.59 -2.17; Ga 28: -3.20 0.54 0.48; In 21: -1.93 -2.36 1.24; O 154: -1.44 -2.93 -0.66; O 84: -2.70 2.08 -0.44; O 73: 1.40 1.70 2.66; Ga 35: 2.09 -1.81 2.07; Ga 45: 0.41 -3.46 -0.76; Zn 66: -1.92 1.88 -2.49; Ga 29: -1.43 3.41 -0.09; O 94: -3.62 -0.60 -0.88; O 158: -0.62 3.27 -1.85; In 8: 0.47 0.39 -3.87; O 116: 2.57 2.92 0.55; In 16: 3.32 1.25 1.72", "about_this_form": ["This form came from a search for H on metal, which usually isn't the lowest at this charge: in r²SCAN a hydroxyl beside a metal–metal bond is often lower."], "atoms": [{"line": "O 1s of atom 108", "is": "the most changed O within 4 Å", "neighbours_(and_how_many_O_each_metal_has)": "Ga at 1.93 Å (5 O), Zn at 1.93 Å (5 O), Zn at 1.96 Å (3 O), In at 2.54 Å (6 O)", "from_the_defect_Å": 2.88, "in_the_perfect_film": "Zn at 1.91 Å (4 O), Zn at 1.92 Å (4 O), Ga at 1.96 Å (5 O), In at 2.35 Å (6 O)", "moved_from_there_Å": 0.06, "initial-state_shift_in_r²SCAN_eV": -0.16, "of_which_the_change_from_the_perfect_film_eV": -0.32, "shift_with_the_hole_eV": {"r²SCAN": -0.31, "LAK": -0.34, "HSE06": -0.35}}, {"line": "Zn 2p of atom 58", "is": "the nearest metal to an H on metal", "neighbours": "O at 1.96, 1.96 and 2.04 Å; H at 1.63 Å; nearest metal Zn at 2.96 Å", "from_the_defect_Å": 1.63, "in_the_perfect_film": "O at 1.86, 1.91, 2.02 and 2.11 Å; nearest metal Ga at 2.88 Å", "moved_from_there_Å": 0.45, "initial-state_shift_in_r²SCAN_eV": 0.17, "of_which_the_change_from_the_perfect_film_eV": 0.04, "shift_with_the_hole_eV": {"r²SCAN": -0.17, "LAK": -0.21, "HSE06": -0.2}}], "other_atoms_within_4_Å": {"columns": "the atom (and its neighbours), its distance from the defect in Å, its initial-state shift in r²SCAN, and the change in that from the perfect film, in eV", "rows": ["Zn 52 (4 O and 1 H, was 5 O) 1.68 0.25 0.49", "O 101 (In2GaZn, was InGaZn) 2.54 0.19 0.14", "O 133 (InGa2Zn) 2.59 0.12 -0.15", "O 162 (In2Zn) 2.68 -0.23 0.04", "O 157 (In2GaZn, was InGaZn2) 2.81 -0.29 -0.04", "O 109 (In2GaZn) 2.92 0.34 -0.04", "O 98 (InGaZn2) 3.04 -0.78 0.00", "O 145 (InGa2, was In2Ga2) 3.06 -0.41 -0.31", "In 12 (5 O) 3.20 0.39 0.00", "In 11 (6 O) 3.23 -0.11 0.22", "Ga 28 (4 O) 3.28 0.12 0.19", "In 21 (4 O, was 5 O) 3.29 -0.15 0.18", "O 154 (In2Ga) 3.33 -0.14 0.16", "O 84 (Ga3Zn) 3.44 0.65 0.04", "O 73 (In2GaZn) 3.46 -0.15 0.18", "Ga 35 (6 O) 3.46 -0.14 -0.06", "Ga 45 (5 O) 3.56 -0.09 -0.13", "Zn 66 (4 O) 3.66 0.24 -0.03", "Ga 29 (4 O) 3.70 0.57 0.01", "O 94 (In2Ga2, was InGa2) 3.77 0.01 0.25", "O 158 (In2GaZn) 3.81 0.50 0.04", "In 8 (5 O) 3.92 0.32 -0.08", "O 116 (In2Ga) 3.93 -0.41 -0.09", "In 16 (6 O) 3.95 -0.10 0.11"]}, "initial-state_shifts_in_r²SCAN_of_the_cell's_96_O": {"mean_change_from_the_perfect_film_of_the_14_within_4_Å_eV": -0.01, "greatest_eV": {"here": 0.74, "at_the_same_sites_in_the_perfect_film": 0.81}, "number_over_+0.8_eV": {"here": 0, "at_the_same_sites_in_the_perfect_film": 1}}, "rough_addition_to_the_shifts_beside_the_defect_if_it_were_alone,_with_no_background_or_free_carriers,_as_a_point_charge_in_the_film's_calculated_static_permittivity_eV": -0.2, "mean_seconds_for_one_hole_on_16_vCPUs,_with_the_last_two_starting_from_r²SCAN's_orbitals": {"the start in PBEsol": 222, "r²SCAN": 366, "LAK": 430, "HSE06": 2302}, "run_times": ["r²SCAN ground state, with core levels and field gradients, in VASP, 2 runs (168 to 169 atoms): 515 to 541 s each on 16 vCPUs (AMD EPYC, Intel Xeon).", "single points with a core hole in r²SCAN, then LAK, then HSE06, in VASP, 2 runs (169 atoms): 2,415 to 4,226 s each on 16 vCPUs (AMD EPYC, Intel Xeon).", "LAK ground state, with core levels and field gradients, in VASP (169 atoms): 532 s on 16 vCPUs (Intel Xeon).", "HSE06 ground state, with core levels and field gradients, in VASP (169 atoms): 3,853 s on 16 vCPUs (AMD EPYC)."]}